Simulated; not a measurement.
{"formula": "RbKAl2Sn2", "space_group": "P4mm", "property": "plasma frequency and Fermi velocity", "method": {"name": "r²SCAN", "program": "The DFT code and BoltzTraP2 26.3.1", "known_error": "In our tests on 28 metals, its plasma frequencies missed the measured ones by 13% in the median and were mostly too high, most of all in the magnets Fe and FeSn, at 1.7 and 2.6 times the measured."}, "notes": ["BoltzTraP2 interpolated the bands from 4785 irreducible k-points. The sums over the Fermi surface are at 300 K, without spin–orbit coupling. The plasma frequency is Drude's, unscreened. All electrons are taken to have one mean free path λ, which isn't calculated. Correlations that make electrons heavier are left out."], "structure": {"cell": {"a": 4.616, "c": 8.834}, "sites": [["Rb", "1a", 0, 0, 0], ["K", "1b", 0.5, 0.5, 0.3131], ["Al", "2c", 0.5, 0, 0.6444], ["Sn", "1a", 0, 0, 0.4555], ["Sn", "1b", 0.5, 0.5, 0.8315]], "relaxed_in": "r²SCAN", "starting_structure": "a calculated one from the Open Quantum Materials Database"}, "values": {"plasma_frequency_eV": 2.69, "rms_fermi_velocity_1e5_m_per_s": 6.91, "resistivity_times_mean_free_path_1e-16_ohm_m2": 51.9, "lowest_plasma_frequency_eV": 0.25, "highest_plasma_frequency_eV": 3.29, "resistivity_times_mean_free_path_along_best_axis_1e-16_ohm_m2": 34.7, "resistivity_times_mean_free_path_along_worst_axis_1e-16_ohm_m2": null}, "ground_state": {"method": "r²SCAN", "program": "dft", "energy_above_hull_meV_per_atom": 33, "magnetic_order": "none"}, "notes_on_the_results": {"notes": ["The plasma frequency is 3.29 eV in the ab plane and 0.25 along c, with a root mean square of 2.69. On their own k-mesh, these sums have 0.18 states per eV and atom at the Fermi level.", "The resistivity times λ is 34.7 × 10⁻¹⁶ Ω m² in the ab plane and 3800 along c, with a harmonic mean of 51.9. A product of over 999 isn't given as a value, since it is only rough, and the k-mesh's noise can make it far too low."]}, "run_times": {"this_property": ["r²SCAN single point with band energies, 2 runs (6 atoms, 216 k-points): 26 s (bands at 50 k-points) and 38 s (bands at 126 k-points) on 4 vCPUs (Intel Xeon).", "r²SCAN single point with band energies, 10 runs (6 atoms, 216 k-points): from 10 s (bands at 320 k-points) to 47 s (bands at 2,393 k-points) on 16 vCPUs (Intel Xeon), summing to 3.8 min.", "BoltzTraP2, band interpolation and Boltzmann transport, 5 runs (6 atoms): from 4 s (2 bands, 50 irreducible k-points) to 21 s (3 bands, 1,800 irreducible k-points) on 4 vCPUs (AMD EPYC), summing to 42 s.", "BoltzTraP2, band interpolation and Boltzmann transport (6 atoms, 4 bands, 4,785 irreducible k-points): 99 s on 32 vCPUs (Intel Xeon).", "Together these used 2.0 vCPU-hours."]}}